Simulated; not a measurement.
{"formula": "Li4SnRuO6", "space_group": "C2", "property": "a calculation that gave no result", "of": {"calculation": "magnetocrystalline anisotropy", "settings": {"functional": "r2SCAN", "self-consistent": false}}, "method": {"name": "magnetocrystalline anisotropy, for the crystal as relaxed in r²SCAN", "program": "dft"}, "notes": ["The remaining notes are on the crystal's structure and ground state.", "The magnetic orders were compared without spin–orbit coupling, which is strong on Ru, and can change which is lowest.", "r²SCAN can choose the wrong magnetic order, or give one to a crystal that really has none."], "caution": "The crystal's structure or ground state is in some doubt; see the notes after the results.", "structure": {"cell": {"a": 5.244, "b": 9.032, "c": 5.148, "beta": 109.78}, "sites": [["Li", "2a", 0, 0, 0], ["Li", "2a", 0, 0.3172, 0], ["Li", "2a", 0, 0.687, 0], ["Li", "2b", 0, 0.167, 0.5], ["Sn", "2b", 0, 0.4985, 0.5], ["Ru", "2b", 0, 0.8337, 0.5], ["O", "4c", 0.2275, 0.6692, 0.7364], ["O", "4c", 0.2445, 0.8383, 0.2653], ["O", "4c", 0.2441, 0.9862, 0.7314]], "relaxed_in": "r²SCAN", "starting_structure": "a calculated one from the Open Quantum Materials Database"}, "ground_state": {"method": "r²SCAN", "program": "dft", "energy_above_hull_meV_per_atom": 20, "magnetic_order": "ferromagnetic", "kind_of_order_is_decided_in_this_method": false}, "notes_on_the_results": {"notes": ["The anisotropy is not settled, since second variation couldn't be solved, and self-consistent runs alone aren't made for an order of so low a symmetry. The finest k-mesh has 80 points, with a smearing of 0.05 eV.", "The remaining notes are on the crystal's structure and ground state.", "The magnetic order is undecided, since an order that lay near or below parallel spins in rougher runs has no final run on this structure.", "A distortion to a lower symmetry strains the crystal by up to 0.8% and shifts atoms by up to 0.05 Å, which is averaged out in the structure that is given.", "Without a U, the gap in r²SCAN of a compound with moments on an open d shell can be several times too narrow."]}, "run_times": {"this_calculation": ["r²SCAN single point with force-theorem magnetic anisotropy, stopped by an error (24 atoms, 80 k-points, spin-polarised): 2.0 min on 16 vCPUs (Intel Xeon).", "r²SCAN single point (24 atoms, 80 k-points, spin-polarised): 50 s on 16 vCPUs (Intel Xeon).", "pymatgen, Ewald sums of magnetic dipoles: 1 s on 4 vCPUs (AMD EPYC).", "Together these used 45 vCPU-minutes."]}}